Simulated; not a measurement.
{"series": "O on N in GaN", "what_changes": "the dopant's concentration, and with it the shape of its ordered array", "about": "These values are gathered from the members' own records, and the series may have further members that aren't given here. A pair of members is compared in the methods that have both. The methods disagree on it if two put it in opposite orders, each by more than any stated margin, and it's otherwise too close to tell if one is within that margin. Signs are counted likewise. A percentage is null where the mean size is within the margin. Agreement between methods doesn't show that they're right.", "quantities": [{"quantity": "free electrons for each dopant, with holes negative", "methods_and_checks": ["Plane-wave PAW calculations in VASP 6.6.1 (our patched build) of ordered supercells with the undoped lattice, on r²SCAN's structures (with rVV10 in a layered host), with no spin–orbit coupling. Our own script unfolds their bands onto the host's."], "members": [{"member": "1.39% of the N sites (6.1×10²⁰ cm⁻³)", "r²SCAN": 1.0, "TASK": 1.0, "LAK": 1.0}, {"member": "2.08% of the N sites (9.2×10²⁰ cm⁻³)", "HSE06": 1.0, "r²SCAN": 1.0, "TASK": 1.0, "LAK": 1.0}, {"member": "2.78% of the N sites (1.2×10²¹ cm⁻³)", "HSE06": 1.0, "r²SCAN": 1.0, "TASK": 1.0, "LAK": 1.0}, {"member": "6.25% of the N sites (2.7×10²¹ cm⁻³)", "note": "In HSE06, r²SCAN, TASK and LAK its effect on the Fermi level is uncertain.", "HSE06": 1.0, "r²SCAN": 1.0, "TASK": 1.0, "LAK": 1.0}], "agreement": {"margin": 0.15, "all methods": {"on_each_member's_sign": {"agree": 4, "disagree": 0}, "on_each_pair's_order": {"agree": 0, "disagree": 0, "too_close_to_tell": 6}}, "TASK against r²SCAN": {"on_each_member's_sign": {"agree": 4, "disagree": 0}, "on_each_pair's_order": {"agree": 0, "disagree": 0, "too_close_to_tell": 6}, "mean_difference": 0.0, "mean_absolute_difference_as_percent_of_the_mean_size": 0.0, "mean_absolute_difference_in_changes_between_members_as_percent_of_their_mean_size": null}, "LAK against r²SCAN": {"on_each_member's_sign": {"agree": 4, "disagree": 0}, "on_each_pair's_order": {"agree": 0, "disagree": 0, "too_close_to_tell": 6}, "mean_difference": 0.0, "mean_absolute_difference_as_percent_of_the_mean_size": 0.0, "mean_absolute_difference_in_changes_between_members_as_percent_of_their_mean_size": null}, "HSE06 against r²SCAN": {"on_each_member's_sign": {"agree": 3, "disagree": 0}, "on_each_pair's_order": {"agree": 0, "disagree": 0, "too_close_to_tell": 3}, "mean_difference": 0.0, "mean_absolute_difference_as_percent_of_the_mean_size": 0.0, "mean_absolute_difference_in_changes_between_members_as_percent_of_their_mean_size": null}}}, {"quantity": "the change in the gap between the host's band edges, at the undoped lattice, in eV", "methods_and_checks": ["Plane-wave PAW calculations in VASP 6.6.1 (our patched build) of ordered supercells with the undoped lattice, on r²SCAN's structures (with rVV10 in a layered host), with no spin–orbit coupling. Our own script unfolds their bands onto the host's. None of these functionals has the carriers' dynamical screening, which narrows a real doped crystal's gap, and only the hybrid has part of their exchange. The gap's narrowing by carriers missed our check: for Si in β-Ga₂O₃ and Zn in GaAs, HSE06 gave only about 12% of that inferred from measurements, and the meta-GGAs about 5%. For 11 isovalent dopants in tetrahedral hosts and In₂O₃, HSE06's change of gap, with the lattice free, always had the measured sign, and a median error of 0.02 eV, or 18% (15 to 34% in the meta-GGAs). It missed our check on the differences between one host's dopants. The array's shape matters. For 147 dopants in two shapes of cell, scaled to one concentration, r²SCAN's change of gap differed by a median of 0.012 eV (28% of it), and for one in ten by over 0.04 eV, or more than its own size. The edges are the host's own, at Γ and at Γ, and each is the mean of any states that the dopant splits, at one k-point of the cell. Its own states, a split-off one or another valley may lie further into the gap."], "members": [{"member": "1.39% of the N sites (6.1×10²⁰ cm⁻³)", "r²SCAN": -0.066, "TASK": -0.077, "LAK": -0.074}, {"member": "2.08% of the N sites (9.2×10²⁰ cm⁻³)", "HSE06": -0.174, "r²SCAN": -0.092, "TASK": -0.102, "LAK": -0.1}, {"member": "2.78% of the N sites (1.2×10²¹ cm⁻³)", "HSE06": -0.239, "r²SCAN": -0.132, "TASK": -0.151, "LAK": -0.143}, {"member": "6.25% of the N sites (2.7×10²¹ cm⁻³)", "note": "In HSE06, r²SCAN, TASK and LAK its effect on the Fermi level is uncertain.", "HSE06": -0.555, "r²SCAN": -0.326, "TASK": -0.377, "LAK": -0.348}], "agreement": {"margin": 0.01, "all methods": {"on_each_member's_sign": {"agree": 4, "disagree": 0}, "on_each_pair's_order": {"agree": 6, "disagree": 0}}, "TASK against r²SCAN": {"on_each_member's_sign": {"agree": 4, "disagree": 0}, "on_each_pair's_order": {"agree": 6, "disagree": 0}, "mean_difference": -0.0227, "mean_absolute_difference_as_percent_of_the_mean_size": 14.8, "mean_absolute_difference_in_changes_between_members_as_percent_of_their_mean_size": 16.0}, "LAK against r²SCAN": {"on_each_member's_sign": {"agree": 4, "disagree": 0}, "on_each_pair's_order": {"agree": 6, "disagree": 0}, "mean_difference": -0.0122, "mean_absolute_difference_as_percent_of_the_mean_size": 8.0, "mean_absolute_difference_in_changes_between_members_as_percent_of_their_mean_size": 5.5}, "HSE06 against r²SCAN": {"on_each_member's_sign": {"agree": 3, "disagree": 0}, "on_each_pair's_order": {"agree": 3, "disagree": 0}, "mean_difference": -0.139, "mean_absolute_difference_as_percent_of_the_mean_size": 76.0, "mean_absolute_difference_in_changes_between_members_as_percent_of_their_mean_size": 62.8}}}, {"quantity": "the change in the gap once the lattice is free, in eV", "methods_and_checks": ["Plane-wave PAW calculations in VASP 6.6.1 (our patched build) of ordered supercells with the undoped lattice, on r²SCAN's structures (with rVV10 in a layered host), with no spin–orbit coupling. Our own script unfolds their bands onto the host's. None of these functionals has the carriers' dynamical screening, which narrows a real doped crystal's gap, and only the hybrid has part of their exchange. The gap's narrowing by carriers missed our check: for Si in β-Ga₂O₃ and Zn in GaAs, HSE06 gave only about 12% of that inferred from measurements, and the meta-GGAs about 5%. For 11 isovalent dopants in tetrahedral hosts and In₂O₃, HSE06's change of gap, with the lattice free, always had the measured sign, and a median error of 0.02 eV, or 18% (15 to 34% in the meta-GGAs). It missed our check on the differences between one host's dopants. The array's shape matters. For 147 dopants in two shapes of cell, scaled to one concentration, r²SCAN's change of gap differed by a median of 0.012 eV (28% of it), and for one in ten by over 0.04 eV, or more than its own size. The edges are the host's own, at Γ and at Γ, and each is the mean of any states that the dopant splits, at one k-point of the cell. Its own states, a split-off one or another valley may lie further into the gap. To that is added the undoped host's change of gap, in r²SCAN, under the strain that would free the doped cell."], "members": [{"member": "1.39% of the N sites (6.1×10²⁰ cm⁻³)", "r²SCAN": -0.092, "TASK": -0.103, "LAK": -0.099}, {"member": "2.08% of the N sites (9.2×10²⁰ cm⁻³)", "HSE06": -0.211, "r²SCAN": -0.129, "TASK": -0.139, "LAK": -0.137}, {"member": "2.78% of the N sites (1.2×10²¹ cm⁻³)", "HSE06": -0.285, "r²SCAN": -0.178, "TASK": -0.197, "LAK": -0.189}, {"member": "6.25% of the N sites (2.7×10²¹ cm⁻³)", "note": "In HSE06, r²SCAN, TASK and LAK its effect on the Fermi level is uncertain.", "HSE06": -0.646, "r²SCAN": -0.417, "TASK": -0.468, "LAK": -0.439}], "agreement": {"margin": 0.01, "all methods": {"on_each_member's_sign": {"agree": 4, "disagree": 0}, "on_each_pair's_order": {"agree": 6, "disagree": 0}}, "TASK against r²SCAN": {"on_each_member's_sign": {"agree": 4, "disagree": 0}, "on_each_pair's_order": {"agree": 6, "disagree": 0}, "mean_difference": -0.0228, "mean_absolute_difference_as_percent_of_the_mean_size": 11.2, "mean_absolute_difference_in_changes_between_members_as_percent_of_their_mean_size": 12.8}, "LAK against r²SCAN": {"on_each_member's_sign": {"agree": 4, "disagree": 0}, "on_each_pair's_order": {"agree": 6, "disagree": 0}, "mean_difference": -0.012, "mean_absolute_difference_as_percent_of_the_mean_size": 5.9, "mean_absolute_difference_in_changes_between_members_as_percent_of_their_mean_size": 4.7}, "HSE06 against r²SCAN": {"on_each_member's_sign": {"agree": 3, "disagree": 0}, "on_each_pair's_order": {"agree": 3, "disagree": 0}, "mean_difference": -0.139, "mean_absolute_difference_as_percent_of_the_mean_size": 57.7, "mean_absolute_difference_in_changes_between_members_as_percent_of_their_mean_size": 51.0}}}, {"quantity": "the Fermi level's depth into the conduction band, in eV", "methods_and_checks": ["Plane-wave PAW calculations in VASP 6.6.1 (our patched build) of ordered supercells with the undoped lattice, on r²SCAN's structures (with rVV10 in a layered host), with no spin–orbit coupling. Our own script unfolds their bands onto the host's. The rise of the absorption edge, or of the Fermi level over the valence edge, missed our check: for 10 donors in oxides and GaN, HSE06's was always above the measured one, by a median of 0.24 eV, or 82%, and the meta-GGAs' by 0.23 to 0.29 eV. It had the right order in 39 of the 41 pairs of one lab's samples that differ by over 0.05 eV. Between two shapes of cell, for 120 donors and acceptors in r²SCAN, the dopant's effect on the Fermi level differed by a median of 0.006 eV (2% of its depth), and for one in ten by over 0.04 eV (9%). Its effect on the mass differed by under 4% of the mass for nine in ten."], "members": [{"member": "1.39% of the N sites (6.1×10²⁰ cm⁻³)", "r²SCAN": 0.947, "TASK": 0.925, "LAK": 0.905}, {"member": "2.08% of the N sites (9.2×10²⁰ cm⁻³)", "HSE06": 1.142, "r²SCAN": 1.139, "TASK": 1.125, "LAK": 1.095}, {"member": "2.78% of the N sites (1.2×10²¹ cm⁻³)", "HSE06": 1.312, "r²SCAN": 1.297, "TASK": 1.287, "LAK": 1.253}, {"member": "6.25% of the N sites (2.7×10²¹ cm⁻³)", "note": "In HSE06, r²SCAN, TASK and LAK its effect on the Fermi level is uncertain.", "HSE06": 1.913, "r²SCAN": 1.831, "TASK": 1.85, "LAK": 1.797}], "agreement": {"margin": 0.03, "all methods": {"on_each_member's_sign": {"agree": 4, "disagree": 0}, "on_each_pair's_order": {"agree": 6, "disagree": 0}}, "TASK against r²SCAN": {"on_each_member's_sign": {"agree": 4, "disagree": 0}, "on_each_pair's_order": {"agree": 6, "disagree": 0}, "mean_difference": -0.00675, "mean_absolute_difference_as_percent_of_the_mean_size": 1.2, "mean_absolute_difference_in_changes_between_members_as_percent_of_their_mean_size": 4.5}, "LAK against r²SCAN": {"on_each_member's_sign": {"agree": 4, "disagree": 0}, "on_each_pair's_order": {"agree": 6, "disagree": 0}, "mean_difference": -0.041, "mean_absolute_difference_as_percent_of_the_mean_size": 3.1, "mean_absolute_difference_in_changes_between_members_as_percent_of_their_mean_size": 1.1}, "HSE06 against r²SCAN": {"on_each_member's_sign": {"agree": 3, "disagree": 0}, "on_each_pair's_order": {"agree": 3, "disagree": 0}, "mean_difference": 0.0333, "mean_absolute_difference_as_percent_of_the_mean_size": 2.3, "mean_absolute_difference_in_changes_between_members_as_percent_of_their_mean_size": 11.4}}}, {"quantity": "the electrons' optical mass, in free electron masses", "methods_and_checks": ["Plane-wave PAW calculations in VASP 6.6.1 (our patched build) of ordered supercells with the undoped lattice, on r²SCAN's structures (with rVV10 in a layered host), with no spin–orbit coupling. Our own script unfolds their bands onto the host's. The masses missed our check against measured plasma energies: for 10 pairs of host and dopant, HSE06's median error was 32%, and the meta-GGAs' 19 to 34%. In HSE06, Mo in In₂O₃ got no mass, and counts as a miss. P in Ge was within 1%, Sn in In₂O₃ about 10% too light, C in GaAs 45% too heavy, and Nb in SrTiO₃ 65% too light. Two labs' masses for Al in ZnO themselves differ by a factor of 1.8. Between two shapes of cell, for 120 donors and acceptors in r²SCAN, the dopant's effect on the Fermi level differed by a median of 0.006 eV (2% of its depth), and for one in ten by over 0.04 eV (9%). Its effect on the mass differed by under 4% of the mass for nine in ten."], "members": [{"member": "1.39% of the N sites (6.1×10²⁰ cm⁻³)", "r²SCAN": 0.377, "TASK": 0.368, "LAK": 0.381}, {"member": "2.08% of the N sites (9.2×10²⁰ cm⁻³)", "HSE06": 0.405, "r²SCAN": 0.427, "TASK": 0.412, "LAK": 0.427}, {"member": "2.78% of the N sites (1.2×10²¹ cm⁻³)", "HSE06": 0.44, "r²SCAN": 0.468, "TASK": 0.449, "LAK": 0.466}, {"member": "6.25% of the N sites (2.7×10²¹ cm⁻³)", "note": "In HSE06, r²SCAN, TASK and LAK its effect on the Fermi level is uncertain.", "HSE06": 0.558, "r²SCAN": 0.611, "TASK": 0.577, "LAK": 0.6}], "agreement": {"margin": 0.04, "all methods": {"on_each_member's_sign": {"agree": 4, "disagree": 0}, "on_each_pair's_order": {"agree": 5, "disagree": 0, "too_close_to_tell": 1}}, "TASK against r²SCAN": {"on_each_member's_sign": {"agree": 4, "disagree": 0}, "on_each_pair's_order": {"agree": 5, "disagree": 0, "too_close_to_tell": 1}, "mean_difference": -0.0193, "mean_absolute_difference_as_percent_of_the_mean_size": 4.1, "mean_absolute_difference_in_changes_between_members_as_percent_of_their_mean_size": 10.6}, "LAK against r²SCAN": {"on_each_member's_sign": {"agree": 4, "disagree": 0}, "on_each_pair's_order": {"agree": 5, "disagree": 0, "too_close_to_tell": 1}, "mean_difference": -0.00225, "mean_absolute_difference_as_percent_of_the_mean_size": 0.9, "mean_absolute_difference_in_changes_between_members_as_percent_of_their_mean_size": 6.3}, "HSE06 against r²SCAN": {"on_each_member's_sign": {"agree": 3, "disagree": 0}, "on_each_pair's_order": {"agree": 2, "disagree": 0, "too_close_to_tell": 1}, "mean_difference": -0.0343, "mean_absolute_difference_as_percent_of_the_mean_size": 6.8, "mean_absolute_difference_in_changes_between_members_as_percent_of_their_mean_size": 16.8}}}, {"quantity": "the electrons' optical mass over that of the undoped host's rigid bands with as many, less one, in %", "methods_and_checks": ["Plane-wave PAW calculations in VASP 6.6.1 (our patched build) of ordered supercells with the undoped lattice, on r²SCAN's structures (with rVV10 in a layered host), with no spin–orbit coupling. Our own script unfolds their bands onto the host's. Between two shapes of cell, for 120 donors and acceptors in r²SCAN, the dopant's effect on the Fermi level differed by a median of 0.006 eV (2% of its depth), and for one in ten by over 0.04 eV (9%). Its effect on the mass differed by under 4% of the mass for nine in ten."], "members": [{"member": "1.39% of the N sites (6.1×10²⁰ cm⁻³)", "r²SCAN": 2.0, "TASK": 2.0, "LAK": 2.0}, {"member": "2.08% of the N sites (9.2×10²⁰ cm⁻³)", "HSE06": 0.0, "r²SCAN": 2.0, "TASK": 1.0, "LAK": 2.0}, {"member": "2.78% of the N sites (1.2×10²¹ cm⁻³)", "HSE06": -1.0, "r²SCAN": 1.0, "TASK": 1.0, "LAK": 1.0}, {"member": "6.25% of the N sites (2.7×10²¹ cm⁻³)", "note": "In HSE06, r²SCAN, TASK and LAK its effect on the Fermi level is uncertain.", "HSE06": -9.0, "r²SCAN": -4.0, "TASK": -4.0, "LAK": -4.0}], "agreement": {"margin": 8.0, "all methods": {"on_each_member's_sign": {"agree": 0, "disagree": 0, "too_close_to_tell": 4}, "on_each_pair's_order": {"agree": 0, "disagree": 0, "too_close_to_tell": 6}}, "TASK against r²SCAN": {"on_each_member's_sign": {"agree": 0, "disagree": 0, "too_close_to_tell": 4}, "on_each_pair's_order": {"agree": 0, "disagree": 0, "too_close_to_tell": 6}, "mean_difference": -0.25, "mean_absolute_difference_as_percent_of_the_mean_size": null, "mean_absolute_difference_in_changes_between_members_as_percent_of_their_mean_size": null}, "LAK against r²SCAN": {"on_each_member's_sign": {"agree": 0, "disagree": 0, "too_close_to_tell": 4}, "on_each_pair's_order": {"agree": 0, "disagree": 0, "too_close_to_tell": 6}, "mean_difference": 0.0, "mean_absolute_difference_as_percent_of_the_mean_size": null, "mean_absolute_difference_in_changes_between_members_as_percent_of_their_mean_size": null}, "HSE06 against r²SCAN": {"on_each_member's_sign": {"agree": 0, "disagree": 0, "too_close_to_tell": 3}, "on_each_pair's_order": {"agree": 0, "disagree": 0, "too_close_to_tell": 3}, "mean_difference": -3.0, "mean_absolute_difference_as_percent_of_the_mean_size": null, "mean_absolute_difference_in_changes_between_members_as_percent_of_their_mean_size": null}}}, {"quantity": "the rise of the vertical absorption edge with electrons, at the undoped lattice, in eV", "methods_and_checks": ["Plane-wave PAW calculations in VASP 6.6.1 (our patched build) of ordered supercells with the undoped lattice, on r²SCAN's structures (with rVV10 in a layered host), with no spin–orbit coupling. Our own script unfolds their bands onto the host's. None of these functionals has the carriers' dynamical screening, which narrows a real doped crystal's gap, and only the hybrid has part of their exchange. The rise of the absorption edge, or of the Fermi level over the valence edge, missed our check: for 10 donors in oxides and GaN, HSE06's was always above the measured one, by a median of 0.24 eV, or 82%, and the meta-GGAs' by 0.23 to 0.29 eV. It had the right order in 39 of the 41 pairs of one lab's samples that differ by over 0.05 eV."], "members": [{"member": "1.39% of the N sites (6.1×10²⁰ cm⁻³)", "r²SCAN": 0.999, "TASK": 0.969, "LAK": 0.948}, {"member": "2.08% of the N sites (9.2×10²⁰ cm⁻³)", "HSE06": 1.129, "r²SCAN": 1.201, "TASK": 1.179, "LAK": 1.147}, {"member": "2.78% of the N sites (1.2×10²¹ cm⁻³)", "HSE06": 1.269, "r²SCAN": 1.351, "TASK": 1.326, "LAK": 1.294}, {"member": "6.25% of the N sites (2.7×10²¹ cm⁻³)", "note": "In HSE06, r²SCAN, TASK and LAK its effect on the Fermi level is uncertain.", "HSE06": 1.694, "r²SCAN": 1.827, "TASK": 1.8, "LAK": 1.767}], "agreement": {"margin": 0.03, "all methods": {"on_each_member's_sign": {"agree": 4, "disagree": 0}, "on_each_pair's_order": {"agree": 6, "disagree": 0}}, "TASK against r²SCAN": {"on_each_member's_sign": {"agree": 4, "disagree": 0}, "on_each_pair's_order": {"agree": 6, "disagree": 0}, "mean_difference": -0.026, "mean_absolute_difference_as_percent_of_the_mean_size": 1.9, "mean_absolute_difference_in_changes_between_members_as_percent_of_their_mean_size": 1.0}, "LAK against r²SCAN": {"on_each_member's_sign": {"agree": 4, "disagree": 0}, "on_each_pair's_order": {"agree": 6, "disagree": 0}, "mean_difference": -0.0555, "mean_absolute_difference_as_percent_of_the_mean_size": 4.1, "mean_absolute_difference_in_changes_between_members_as_percent_of_their_mean_size": 1.1}, "HSE06 against r²SCAN": {"on_each_member's_sign": {"agree": 3, "disagree": 0}, "on_each_pair's_order": {"agree": 3, "disagree": 0}, "mean_difference": -0.0957, "mean_absolute_difference_as_percent_of_the_mean_size": 6.6, "mean_absolute_difference_in_changes_between_members_as_percent_of_their_mean_size": 9.7}}}, {"quantity": "the lattice's mean linear strain over the dopants' density, in Å³", "methods_and_checks": ["r²SCAN in VASP 6.6.1 (our patched build): the stress of an ordered supercell, relaxed at the undoped lattice, over the host's stiffness. Against measured lattices, for 17 dopants in Si, Ge, diamond, GaAs, GaSb and two oxides, the median error in the strain over the dopants' density was 0.25 Å³, or 9%, with every sign right, which passed our check. In those oxides, Nb's in SrTiO₃ was 1% too large, and Sn's in In₂O₃ 37% too small. It has no layered host."], "members": [{"member": "1.39% of the N sites (6.1×10²⁰ cm⁻³)", "r²SCAN": 1.82}, {"member": "2.08% of the N sites (9.2×10²⁰ cm⁻³)", "r²SCAN": 1.77}, {"member": "2.78% of the N sites (1.2×10²¹ cm⁻³)", "r²SCAN": 1.69}, {"member": "6.25% of the N sites (2.7×10²¹ cm⁻³)", "note": "In HSE06, r²SCAN, TASK and LAK its effect on the Fermi level is uncertain.", "r²SCAN": 1.48}]}]}